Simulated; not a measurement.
{"formula": "Re", "space_group": "P6_3/mmc", "property": "the elastic constants, and the bulk, shear and Young's moduli", "method": {"name": "small strains, starting from the crystal as relaxed in LDA", "program": "our DFT code", "run_in": "LDA", "as_run": ["Our DFT code strained the relaxed crystal, in LDA."], "in_general": "The cell is strained slightly along each independent direction, its atoms are relaxed, and the elastic constants are read from the stresses, in the ground state's own method and magnetic order. The moduli are Hill's means for a dense polycrystal at 0 K. They say how a perfect crystal gives at first, and nothing of when it yields or breaks. Our DFT code, VASP or ABINIT gives the forces and stresses, and our own scripts fit the constants to them. Outside our DFT code they also relax the atoms, and they correct VASP's stress for its cutoff."}, "notes": ["Our DFT code strained the relaxed crystal, in LDA."], "values": {"bulk_modulus_in_GPa": 408, "shear_modulus_in_GPa": 194, "Young's_modulus_in_GPa": 502}, "structure": {"cell": {"a": 2.737, "c": 4.417}, "sites": [["Re", "2c", "1/3", "2/3", 0.25]], "relaxed_in": "LDA", "starting_structure": "a measured one from the Crystallography Open Database"}, "notes_on_the_results": {"notes": ["Elastic constants in GPa (atoms relaxed under strains of about 2%, x along a and y in the plane of a and b): C₁₁ = 677, C₁₂ = 302, C₁₃ = 244, C₃₃ = 734, C₄₄ = 179.", "A polycrystal, by Hill's mean: bulk modulus 408 GPa, shear modulus 194 GPa, Young's modulus 502 GPa, Poisson's ratio 0.29."]}, "run_times": {"this_calculation": ["Our DFT code, LDA relaxation in a fixed cell for the elastic constants, 2 runs (2 atoms, 17,100 k-points, 1 step): 5 to 10 s each on 4 vCPUs.", "Our DFT code, LDA relaxation in a fixed cell for the elastic constants, 2 runs (2 atoms, 17,100 k-points): 48 s (3 steps) and 58 s (4 steps) on 16 vCPUs (Intel Xeon).", "Together these used 29 vCPU-minutes."]}}